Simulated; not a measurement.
{"formula": "Ag3RhF8", "space_group": "C222", "property": "magnetic ground state among collinear orders", "method": {"name": "r²SCAN", "program": "dft", "known_error": "On oxides and halides that come out as metals without a U in our tests, it told rightly whether a magnet has a net moment or is an antiferromagnet in 25 of 44, and gave moments to 32 of 38 that have no magnetic order. Its competing phases and elements may have used one too. Put on one zero, their energies agreed within 0.13 meV per atom in nine of ten, but about one magnetic run in fifty ended in another state."}, "notes": ["The moments are spins alone, and a site's is that within a sphere whose radius is about 0.4 of its atom's shortest bond.", "A label such as Ag1 counts that element's sites, in the structure's order.", "Without a U, r²SCAN can turn an insulating oxide or halide with moments into a metal.", "r²SCAN can give a metal moments that are too large, or that the real one lacks, and can choose the wrong order."], "caution": "Some of these results are doubtful; see the notes after them.", "values": {"magnetic_order": "antiferromagnetic", "kind_of_order_is_decided_in_this_method": false, "net_moment_μB_per_formula_unit": 0.0, "site_moments_μB": {"Ag1": [0.42, -0.42], "Ag2": [0.25, -0.25, 0.0], "Rh": [0.14, -0.14], "F1": [0.13, -0.13], "F2": [0.04, -0.04], "F3": [0.04, -0.04]}, "list_of_orders": [{"order": "parallel spins (0.4 μB on only 1/3 of the Ag and 0.3 μB on Rh)", "energy_meV_per_magnetic_atom": 0}, {"order": "spins opposed in all of the Ag1–Ag1 pairs at 5.52 Å, half at 5.99 Å and none at 6.78 Å (0.4 μB on only 1/3 of the Ag)", "energy_meV_per_magnetic_atom": 2.0}, {"order": "the ground state's order (spins opposed in all of the Ag1–Ag2 pairs at 5.20 Å, all of the Ag1–Ag1 pairs at 5.52 Å, half at 5.99 Å and all at 6.78 Å)", "energy_meV_per_magnetic_atom": 4.7}]}, "structure": {"cell": {"a": 5.537, "b": 10.596, "c": 6.777}, "sites": [["Ag", "2a", 0, 0, 0], ["Ag", "4k", 0.25, 0.25, 0.7527], ["Rh", "2d", 0, 0, 0.5], ["F", "4g", 0, 0.1983, 0], ["F", "4h", 0, 0.1849, 0.5], ["F", "8l", 0.2356, 0.0053, 0.7112]], "relaxed_in": "r²SCAN", "starting_structure": "a calculated one from the Alexandria database"}, "ground_state": {"method": "r²SCAN", "program": "dft", "energy_above_hull_meV_per_atom": 42}, "notes_on_the_results": {"notes": ["By their coarse meshes of k-points, the list's energies can be several meV off.", "The magnetic order is undecided, since the lowest states are too close to rank with confidence. One of them has a net moment of 1.4 μB per formula unit, and the values are for another. Spins are parallel out to 3.43 Å, and opposed in all of the Ag1–Ag2 pairs at 5.20 Å and in all of the Ag1–Ag1 pairs at 5.54 Å. The spins form (111) layers 1.0 to 3.0 Å apart, two up and two down.", "This is the lowest state found from 14 collinear starts. The list's distances and energies, per magnetic atom, are from rougher runs with fewer k-points, on the structure relaxed from parallel spins. With the two compared states relaxed and with the full k-points, this state lies 0.7 meV per magnetic atom below parallel spins. The list leaves out further states, from +4.9 up. The atoms that count as magnetic here are 2/3 of the Ag.", "In its magnetic order, a distortion strains the crystal by up to 0.9% and shifts atoms by up to 0.05 Å, which is averaged out in the structure that is given. Before that averaging, half of Ag2 has 6 F (2 at 2.21, 2 at 2.27 and 2 at 2.65 Å) and half has 6 F (2 at 2.27, 2 at 2.34 and 2 at 2.56 Å)."]}}